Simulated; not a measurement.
{"what": "The least recoil energy that knocks AlF off a surface, as in sputtering and in the ion step of plasma atomic layer etching", "surface": "AlN(0001), with three F for every four top Al atoms", "kick": "It's given to the group AlF, led by its Al, along the outward normal. All its atoms get the same velocity, whereas a real collision usually hits one. Of a recoil of the Al alone, only 59% would be the motion of the group as a whole, so its threshold could be quite different.", "series": "Other records change the material, its ending, the modifier, its coverage, the kicked atoms or the angle.", "method": "Born–Oppenheimer molecular dynamics in plane-wave PAW DFT, with r²SCAN in VASP, a cutoff of 400 eV and no dipole correction. It has Γ alone, Gaussian smearing of 0.08 eV, whose free energy it follows, and the PAW files Al, F, H and N.", "search": "The kicked atoms are given one common velocity, and the rest start still, at 0 K. Velocity Verlet moves them on VASP's forces, with no thermostat and a time step that keeps each move under about 0.1 Å. As bonds stretch, the electrons are solved again from spin-polarised starts, and a lower state is taken. A trial near the threshold then goes back to about where that state became the lower. The energy that it still gains is added to the outward motion of the kicked atoms and their ligands. A trial ends once the leading atom has turned back, or has come clear, with whatever it carries, by 2.5 Å more than the covalent radii's sum and at least 4 Å, or by 0.8 Å less once it's over the whole slab and pulled by under 0.2 eV/Å. One that does neither in 1.6 ps or 700 steps, or that nears the slab's next image, counts as not leaving. One that is clear counts as leaving if it has energy to spare. That is its kinetic energy along the normal, less the binding that remains and the numerical drift of the total energy, of which a hot molecule, or one with atoms that weren't kicked, is charged only its rise's share. The binding comes from the slab and the fragment calculated apart, each neutral and as it stands. Kicks are tried until one that takes it off and one that doesn't lie within 6%. That assumes that a stronger kick never does less, which can fail where the atom runs into others or can take them with it. Where that seemed likely, a weaker kick was tried too.", "limits": "This is one site and one direction, and counts only the first flight. What leaves is taken to be neutral, and the electrons stay in their lowest state that was found. Their total spin is free to change, which a real flight may be too quick for, and would then cost more. There are no vibrations, which would spread the threshold, and no spin–orbit coupling, which would lower it for a heavy open-shell atom. It isn't the ion energy at which sputtering begins, since an ion passes on only part of its energy, and that has to be turned outwards.", "check_against_measurements": "Three thresholds in r²SCAN were checked against electron-beam damage. A threshold's largest part is the energy to free an atom, which was checked by 24 elements' cohesive energies, without zero-point or spin–orbit terms. In r²SCAN those are a mean of 0.36 eV (6%) off, and the differences between elements 0.51 eV (25%), of which 94% have the right sign. The three thresholds meet the marks that were set beforehand, and those differences miss theirs, of 20%. Neither check has a surface of this sort, so it's unchecked.", "slab": "Al₄₈F₉H₉N₄₈, over 100 Å². The slab was cut from the bulk crystal, with 4 bilayers, and H on three in four of the back's N atoms, which fills its bands. The lowest 2 bilayers and those H are held. The top's arrangement is the lowest in DFT of several that annealing with the learned potential PET-MAD-S proposed. The slab is undoped, so the field of the crystal's spontaneous polarisation isn't screened by carriers. Its lowest empty level lies at its back, which narrows its gap and can take an adsorbate's electron. In the pattern that was calculated for this cell, two F in three lean into uneven bridges. Its lattice is r²SCAN+rVV10's, from our DFT code. Its free atoms were relaxed in r²SCAN in VASP, to a largest force of 0.04 eV/Å.", "threshold_in_r²SCAN": {"eV": 13.0, "between_eV": [12.88, 13.59], "found": "where the spare energy vanishes, by interpolation", "the_Al_leaves_just_above_it_as": "AlF", "ratio_to_the_frozen_removal_energy": 1.37}, "the_kicked_atoms": {"about": "In r²SCAN, before the kick. Bonds are judged by distance, up to 1.25 times the covalent radii's sum, but none is counted between a compound's cations, and only one for an H on a non-metal. Bader's charges scatter by about 0.1 e between like atoms.", "kicked_mass_Da": 46.0, "depth_of_the_Al_under_the_highest_atom_Å": 1.67, "bonds_to_the_rest_Å": {"Al–N": [1.91, 1.93, 1.93]}, "bonds_within_the_group_Å": {"Al–F": [1.68]}, "Bader_charges_e": {"the_kicked_Al": 2.42, "the_whole_group": 1.55, "mean_of_the_atoms_that_hold_it": {"N": -2.37}}, "the_slab's_gap_on_these_k_points_eV": 3.96}, "frozen_removal_energy": {"about": "The energy to take the kicked atoms far away with every atom frozen, theirs and the slab's, as single points on the r²SCAN structure. The slab and the free atoms are each neutral, and each the lowest that a few starting spins led to. The other methods start from r²SCAN's electronic states, and only rVV10 has long-range dispersion. Nothing relaxes, so it's more than a desorption energy.", "eV": {"r²SCAN": 9.49, "r²SCAN+rVV10": 9.72, "PBEsol": 9.31, "RPBE": 8.19, "HSE06": 9.42}, "the_methods": "agree that it costs energy", "spread_eV": 1.53, "spread_%_of_r²SCAN's": 16.1, "moments_in_r²SCAN_μB": {"free AlF": 0, "the slab that is left": 2.0}}, "trials_in_r²SCAN": [{"kick_eV": 12.88, "outcome": "AlF comes clear, but would fall back", "after_fs": 218, "steps_calculated": 89, "highest_rise_of_the_group's_centre_Å": 4.19, "kinetic_energy_along_the_normal_eV": 0.12, "binding_that_remains_eV": 0.22, "spare_eV": -0.17, "gained_by_changes_of_spin_state_eV": 0.13, "drift_of_the_total_energy_%_of_the_kick": 1.1}, {"kick_eV": 13.59, "outcome": "AlF leaves", "after_fs": 122, "steps_calculated": 57, "highest_rise_of_the_group's_centre_Å": 4.02, "kinetic_energy_along_the_normal_eV": 1.06, "binding_that_remains_eV": 0.25, "spare_eV": 0.73, "gained_by_changes_of_spin_state_eV": 0.05, "drift_of_the_total_energy_%_of_the_kick": 0.8}], "the_slowest_flight_that_left": {"about": "In r²SCAN, after the kick of 13.59 eV. The rise, the kinetic energy and the pull are along the normal, for the centre of mass of the kicked atoms with any ligands that hung on them, less any that have broken away. Their moment is that within the PAW spheres, which hold only part of it.", "columns": ["fs", "rise_Å", "kinetic_energy_eV", "the_cell's_potential_energy_eV", "pull_back_eV_per_Å", "moment_μB"], "rows": [[7.2, 0.53, 12.06, 1.47, 5.21, 0.0], [14.85, 1.04, 8.9, 4.22, 6.77, 0.0], [23.82, 1.53, 5.62, 7.17, 6.47, 0.0], [36.22, 2.04, 2.64, 10.11, 5.2, 0.0], [55.01, 2.55, 1.35, 10.67, 1.24, 0.23], [77.46, 3.05, 1.17, 10.29, 0.05, 0.01], [99.92, 3.54, 1.11, 10.54, 0.11, 0.0], [122.37, 4.02, 1.06, 10.19, 0.12, 0.01]], "hardest_pull_eV_per_Å": 6.77, "at_a_rise_of_Å": 1.12, "as_AlF_comes_clear": {"angle_from_the_normal_deg": 12, "kinetic_energy_of_its_sideways_motion_eV": 0.05, "kinetic_energy_of_its_rotation_and_vibration_eV": 0.03, "kinetic_energy_of_the_slab_eV": 2.37, "largest_move_of_an_atom_of_the_slab_Å": 1.28}}, "tests_of_the_method": {"The frozen removal energy in r²SCAN on a shifted 2×2 mesh": {"eV": 9.54, "difference_eV": 0.05, "difference_%": 0.6}}, "structure": {"about": "In Å, with atoms counted from 0.", "cell": [[10.752, 0.0, 0.0], [-5.376, 9.311, 0.0], [0.0, 0.0, 24.8]], "symbols": ["N", "N", "N", "N", "N", "N", "N", "N", "N", "N", "N", "N", "Al", "Al", "Al", "Al", "Al", "Al", "Al", "Al", "Al", "Al", "Al", "Al", "N", "N", "N", "N", "N", "N", "N", "N", "N", "N", "N", "N", "Al", "Al", "Al", "Al", "Al", "Al", "Al", "Al", "Al", "Al", "Al", "Al", "N", "N", "N", "N", "N", "N", "N", "N", "N", "N", "N", "N", "Al", "Al", "Al", "Al", "Al", "Al", "Al", "Al", "Al", "Al", "Al", "Al", "N", "N", "N", "N", "N", "N", "N", "N", "N", "N", "N", "N", "Al", "Al", "Al", "Al", "Al", "Al", "Al", "Al", "Al", "Al", "Al", "Al", "H", "H", "H", "H", "H", "H", "H", "H", "H", "F", "F", "F", "F", "F", "F", "F", "F", "F"], "positions": [[-0.896, 4.656, 3.022], [-0.898, 7.759, 3.023], [-3.583, 9.309, 3.023], [1.793, 3.105, 3.023], [1.793, 6.206, 3.023], [4.48, 1.552, 3.022], [4.478, 4.656, 3.023], [4.48, 7.759, 3.022], [7.169, 0.002, 3.022], [7.169, 3.102, 3.022], [-3.583, 6.209, 3.022], [9.854, 1.552, 3.023], [-1.755, 6.144, 3.586], [3.621, 0.064, 3.586], [0.896, 1.552, 3.617], [0.823, 4.656, 3.586], [0.896, 7.759, 3.617], [3.621, 3.04, 3.586], [3.621, 6.271, 3.586], [3.621, 9.248, 3.586], [6.198, 1.552, 3.586], [6.272, 4.656, 3.617], [6.198, 7.759, 3.586], [-1.755, 3.167, 3.586], [-1.792, 6.208, 5.481], [3.584, 0.0, 5.481], [0.896, 1.552, 5.481], [0.896, 4.656, 5.481], [0.896, 7.759, 5.481], [3.584, 3.104, 5.481], [3.584, 6.208, 5.481], [8.96, 0.0, 5.481], [6.272, 1.552, 5.481], [6.272, 4.656, 5.481], [-4.48, 7.759, 5.481], [-1.792, 3.104, 5.481], [-0.896, 4.656, 6.069], [-0.896, 7.759, 6.069], [1.792, 0.0, 6.069], [1.792, 3.104, 6.069], [1.792, 6.208, 6.069], [4.48, 1.552, 6.069], [4.48, 4.656, 6.069], [4.48, 7.759, 6.069], [7.168, 0.0, 6.069], [7.168, 3.104, 6.069], [-3.584, 6.208, 6.069], [-0.896, 1.552, 6.069], [-0.921, 4.635, 7.928], [-0.862, 7.748, 7.927], [1.793, 0.002, 7.965], [1.785, 3.069, 7.927], [1.79, 6.208, 7.965], [4.51, 1.564, 7.928], [4.458, 4.676, 7.927], [4.482, 7.757, 8.009], [1.787, 9.309, 8.009], [7.165, 3.108, 7.965], [-3.591, 6.237, 7.927], [-0.892, 1.554, 8.008], [-1.792, 6.208, 8.485], [3.618, 0.0, 8.476], [0.909, 1.54, 8.632], [0.879, 4.627, 8.475], [0.9, 7.742, 8.632], [3.584, 3.104, 8.485], [3.568, 6.202, 8.625], [8.96, 0.0, 8.637], [6.275, 1.569, 8.626], [6.255, 4.684, 8.483], [-4.467, 7.771, 8.625], [8.944, 3.109, 8.625], [-1.793, 6.208, 10.326], [3.709, 0.0, 10.295], [0.962, 1.532, 10.576], [0.834, 4.549, 10.294], [0.881, 7.692, 10.578], [3.583, 3.105, 10.325], [3.535, 6.161, 10.57], [8.96, 0.0, 10.549], [6.257, 1.619, 10.573], [6.21, 4.763, 10.299], [-4.414, 7.779, 10.572], [8.911, 3.15, 10.571], [-0.88, 4.742, 10.998], [-0.979, 7.73, 10.999], [-3.347, 9.31, 11.118], [1.858, 3.162, 10.997], [1.678, 6.002, 11.117], [4.398, 1.582, 10.998], [4.495, 4.57, 11.0], [4.493, 7.738, 11.137], [7.144, 0.001, 11.142], [7.053, 3.308, 11.118], [-3.517, 6.151, 10.999], [-0.884, 1.573, 11.141], [-0.886, 7.759, 2.0], [1.787, 0.009, 2.0], [1.787, 3.095, 2.0], [1.787, 6.216, 2.0], [4.49, 4.656, 2.0], [1.787, 9.302, 2.0], [7.163, 3.113, 2.0], [7.163, 6.198, 2.0], [-0.886, 1.552, 2.0], [-2.25, 7.957, 12.322], [3.131, 1.358, 12.322], [2.3, 4.383, 12.318], [-0.059, 5.722, 12.324], [4.59, 7.564, 12.804], [6.949, 0.004, 12.808], [5.319, 3.582, 12.323], [7.676, 4.935, 12.321], [-0.789, 1.745, 12.807]], "held_atoms": [0, 1, 2, 3, 4, 5, 6, 7, 8, 9, 10, 11, 12, 13, 14, 15, 16, 17, 18, 19, 20, 21, 22, 23, 24, 25, 26, 27, 28, 29, 30, 31, 32, 33, 34, 35, 36, 37, 38, 39, 40, 41, 42, 43, 44, 45, 46, 47, 96, 97, 98, 99, 100, 101, 102, 103, 104], "kicked_atoms": [91, 109], "direction_of_the_kick": [0, 0, 1], "moves_of_over_0.2_Å_by_the_end_of_the_trial_at_13.59_eV": {"N 78": [-0.2, -0.26, 0.19], "N 79": [-0.14, 0.24, -0.13], "N 82": [0.38, 0.04, 0.26], "Al 86": [-0.03, 0.27, -0.04], "Al 88": [-0.17, 0.14, -0.07], "Al 91": [-0.13, 0.27, 3.98], "F 105": [1.16, -0.04, 0.47], "F 106": [-0.09, -0.29, 0.1], "F 107": [-0.55, -1.05, 0.47], "F 108": [0.3, -0.05, 0.08], "F 109": [-0.27, 0.46, 4.09], "F 110": [0.22, -0.25, 0.1], "F 113": [0.1, -0.33, 0.1]}}, "run_times": ["r²SCAN relaxation in VASP (114 atoms): 345 s on 32 vCPUs (AMD EPYC).", "single point in VASP (r²SCAN), 6 runs (112 to 114 atoms): 54 to 530 s each on 32 vCPUs (AMD EPYC).", "single points of a free atom or molecule in VASP, in several spin states (r²SCAN), 3 runs (2 atoms): 41 to 50 s each on 16 vCPUs (AMD EPYC, Intel Xeon).", "a leg of a r²SCAN trajectory in VASP, 4 runs (114 atoms): 702 to 4,541 s each on 32 vCPUs (AMD EPYC).", "single points in VASP (r²SCAN, r²SCAN+rVV10, PBEsol, RPBE), 2 runs (112 to 114 atoms): 101 to 192 s each on 32 vCPUs (AMD EPYC).", "single points of a free atom or molecule in VASP, in several spin states (r²SCAN, r²SCAN+rVV10, PBEsol, RPBE) (2 atoms): 299 s on 16 vCPUs (AMD EPYC).", "r²SCAN single point in VASP, with Bader's charges by critic2 (114 atoms): 105 s on 32 vCPUs (AMD EPYC).", "single points in VASP (r²SCAN, HSE06), 2 runs (112 to 114 atoms): 429 to 707 s each on 32 vCPUs (AMD EPYC).", "single points of a free atom or molecule in VASP, in several spin states (r²SCAN, HSE06) (2 atoms): 50 s on 16 vCPUs (AMD EPYC)."]}